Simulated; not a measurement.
{"formula": "NiFe5O8", "space_group": "C2/m", "property": "band gap", "method": {"name": "HSE06, without phonons or spin–orbit coupling", "program": "dft", "known_error": "In our tests on 44 magnetic insulators of 3d metals, HSE06 missed the measured gap, mostly an edge of absorption, by 0.7 eV on average, and was usually too wide."}, "notes": ["Those differ slightly, which adds to the error of any difference between the runs, and can by itself fail a check.", "The least direct gap is taken within one spin.", "HSE06 can hold up moments and open a false gap in a compound that is really a metal, as many with one d electron or a mixed valence are.", "Coordinates of k are in the reciprocal axes of the conventional cell.", "The remaining notes are on the crystal's structure and ground state.", "r²SCAN+U can choose the wrong magnetic order, or give one to a crystal that really has none.", "With a U, an order of the d orbitals can distort a crystal far more than it really does."], "caution": "Some of these results are doubtful; see the notes after them.", "values": {"band_gap_eV": 0.79, "gap_type": "indirect", "valence_top_at": "zone-boundary point k = (1, 0, 0)", "conduction_bottom_at": "Γ", "least_direct_gap_eV": 0.87, "least_direct_gap_at": "zone-boundary point k = (1, 0, 0)", "sizes_of_the_largest_moments_within_atomic_spheres_μB": {"Fe": 4.0, "Ni": 1.68}}, "structure": {"cell": {"a": 10.283, "b": 5.962, "c": 5.895, "beta": 124.98}, "sites": [["Ni", "2a", 0, 0, 0], ["Fe", "2c", 0, 0, 0.5], ["Fe", "4f", 0.25, 0.25, 0.5], ["Fe", "4i", 0.38, 0, 0.1292], ["O", "4i", 0.2468, 0, 0.2603], ["O", "4i", 0.2522, 0, 0.7374], ["O", "8j", 0.0107, 0.244, 0.2602]], "relaxed_in": "r²SCAN+U (U = 2.4 eV on Ni and 2.5 eV on Fe)", "starting_structure": "a calculated one from the Materials Project"}, "ground_state": {"method": "r²SCAN+U", "program": "dft", "energy_above_hull_meV_per_atom": 0, "band_gap_eV": 0.44, "magnetic_order": "ferrimagnetic"}, "notes_on_the_results": {"notes": ["Both edges belong to the minority spin.", "HSE06's state is the lower of two that were found with the d or f orbitals filled differently, by 3 meV per atom.", "The remaining notes are on the crystal's structure and ground state.", "The crystal's relaxation began in space group R-3m with 14 atoms in the primitive cell, and didn't keep that symmetry."]}, "run_times": {"this_property": ["HSE06 single point with band energies (14 atoms, 48 k-points, bands at 2 k-points, spin-polarised): 36 s on 16 vCPUs (AMD EPYC).", "PBEsol+U single point, 2 runs (14 atoms, 16 k-points, spin-polarised): 7 to 8 s each on 4 vCPUs (AMD EPYC).", "PBEsol+U search for the lowest filling of the orbitals (14 atoms, 16 k-points, spin-polarised, light settings): 33 s on 4 vCPUs (AMD EPYC).", "HSE06 single point with band energies (14 atoms, 48 k-points, bands at 2 k-points, spin-polarised): 3.6 min on 16 vCPUs (Intel Xeon).", "Together these used 70 vCPU-minutes."]}}